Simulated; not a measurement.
{"subject": "SnO₂ with Si on 6.25% of the Sn sites (1.7×10²¹ cm⁻³)", "series": ["Dopants on 6.25% of the Sn sites of SnO₂ (1.7×10²¹ cm⁻³)", "Si on Sn in SnO₂"], "host": {"name": "SnO₂", "space_group": "P4_2/mnm", "conventional_vectors_ang": {"a": [4.759, 0.0, 0.0], "b": [0.0, 4.759, 0.0], "c": [0.0, 0.0, 3.201]}, "about": "Its lattice was relaxed beforehand in our DFT code, with r²SCAN.", "conduction_edge_at": "Γ", "valence_edge_at": "Γ"}, "cell": {"about": "One neutral dopant in a periodic cell with the undoped lattice, so the dopants form an ordered array, all of them substitutional, with no pairs, clusters or compensating defects. It doesn't show whether so much can be dissolved, or how much of it would be active in a real sample. In particular, one neutral dopant can't form a negative DX centre by taking another's electron.", "formula": "Sn15O32Si", "nearest_dopants_apart_ang": 9.3, "vectors_ang": [[4.759, 4.759, 6.402], [-4.759, 4.759, -6.402], [-4.759, -4.759, 6.402]]}, "structure": {"method": "r²SCAN in VASP 6.6.1 (our patched build), on a k-mesh of 3×3×3, through Γ, with our own optimiser. PBEsol first relaxed 6 starts with no symmetry in a cell of 72 atoms: the dopant on its site, with its neighbours moved out or in, with a bond broken in either of two ways, and shaken. r²SCAN then relaxed the lowest few there, each with the symmetry that it nearly had, and the best once more with no symmetry and a bond stretched. The lowest, and up to three others that might be lower at this concentration, were then relaxed in this cell. A form with less symmetry is taken only if it's lower by about 0.03 eV. In r²SCAN, a dopant whose valence differs from the replaced atom's began with a moment, and unless one is given lost it, or was lower without it. A hybrid's own relaxation, which wasn't run, might trap a carrier that this leaves free.", "site": "Sn site, beside 6 O", "point_group": "mmm", "keeps_the_site's_symmetry": true, "dopant's_move_ang": 0.0, "bonds_ang": ["O 1.860", "O 1.860", "O 1.860", "O 1.860", "O 1.871", "O 1.871"], "the_replaced_atom's_bonds_ang": ["O 2.058", "O 2.058", "O 2.067", "O 2.067", "O 2.067", "O 2.067"], "atoms_near_the_dopant_ang": ["Si 0.000 0.000 0.000", "O -0.862 0.862 1.405", "O 0.862 -0.862 -1.405", "O 0.862 -0.862 1.405", "O -0.862 0.862 -1.405", "O -1.323 -1.323 0.000", "O 1.323 1.323 0.000", "Sn 0.000 0.000 3.139", "Sn 0.000 0.000 -3.139", "Sn 2.321 2.321 1.583", "Sn -2.321 -2.321 -1.583", "Sn -2.321 -2.321 1.583", "Sn 2.321 2.321 -1.583", "O -3.345 1.485 0.000", "O -1.485 3.345 0.000", "O 1.485 -3.345 0.000", "O 3.345 -1.485 0.000", "Sn -2.355 2.355 1.582", "Sn 2.355 -2.355 -1.582", "Sn 2.355 -2.355 1.582", "Sn -2.355 2.355 -1.582", "O 1.454 1.454 3.221", "O -1.454 -1.454 -3.221", "O 1.454 1.454 -3.221", "O -1.454 -1.454 3.221"]}, "lattice_strain": {"method": "r²SCAN in VASP 6.6.1 (our patched build): the doped cell's stress, less the undoped cell's and corrected for the plane waves' cutoff and the forces left on its atoms, over the host's stiffness. This is the strain that would free the cell, to first order, averaged over the dopant's orientations. It includes the free carriers' own effect. The bands below are at the undoped lattice, and the gap's further change is the undoped host's under this strain, in r²SCAN.", "known_error": "Against measured lattices, for 17 dopants in Si, Ge, diamond, GaAs, GaSb and two oxides, the median error in the strain over the dopants' density was 0.25 Å³, or 9%, with every sign right, which passed our check. In those oxides, Nb's in SrTiO₃ was 1% too large, and Sn's in In₂O₃ 37% too small. It has no layered host.", "mean_linear_strain_percent": -0.781, "by_axis_percent": {"across c": -0.678, "along c": -0.988}, "linear_strain_over_the_dopants'_density_ang3": -4.53, "gap's_further_change_eV": 0.28}, "bands": {"method": "Each method is a self-consistent run in VASP 6.6.1 (our patched build) on the structure above, with a Gaussian smearing of 0.08 eV and no spin–orbit coupling. Our own script unfolds its orbitals by projecting them on the host's Bloch states. A doped cell's band edge is where most of the weight of the host's edge state has gone, so the dopant's own states may lie in the gap beyond it. Where the dopant splits degenerate states, an edge or valley is the mean of those that fold onto one k-point of the cell. Changes are from the same cell with no dopant, and an edge's own shift is against the mean potential at the cores of the host's atoms beyond the dopant's neighbours. A share on an atom is that of the weight within all the atoms' spheres. Carriers count as free where over half of their orbital (or 35%, if that gives a whole number of them) lies on the host's few states nearest the edge, or nearly all on its nearest dozen, and the edge itself holds some. Two filled orbitals that share one such state evenly count as one. The plane waves reach 430 eV, with the PAW files O_GW, Si_GW and Sn_d. The array folds host states near the conduction edge onto each other, and the dopant's self-consistent potential mixes them. The scattering potential is the root-mean-square matrix element between those that first become nearly level, about 1.90 eV from the edge and 0.82 Å⁻¹ apart, times the cell's volume. Where a second band is nearly level at the same wavevector, the mean includes the element with it too, which may be zero by symmetry. In the Born approximation the rate of scattering between them goes as its square. It isn't a mobility, and says nothing of scattering between other states. It's left out where the dopant mixes them strongly with further levels.", "known_error": "For 11 isovalent dopants in tetrahedral hosts and In₂O₃, HSE06's change of gap, with the lattice free, always had the measured sign, and a median error of 0.02 eV, or 18% (15 to 34% in the meta-GGAs). It missed our check on the differences between one host's dopants. In our tests on F in ZnO and Al in Si, a cutoff of 620 eV with finer grids moved the meta-GGAs' change of gap, Fermi level and mass by at most 1%. For Al in 54 atoms of Si, a finer k-mesh moved HSE06's by 3%, 1% and under 1%. The array's shape matters. For 147 dopants in two shapes of cell, scaled to one concentration, r²SCAN's change of gap differed by a median of 0.012 eV (28% of it), and for one in ten by over 0.04 eV, or more than its own size.", "HSE06, a screened hybrid": {"k_mesh": "2×2×2, shifted off Γ", "spin": "It was run without spin.", "outcome": "It gives no free carriers.", "undoped_gap_eV": 2.827, "gap_change_eV": -0.263, "conduction_edge": {"shift_eV": -0.065, "weight_kept_percent": 99, "on_the_dopant_percent": 2.1}, "valence_edge": {"shift_eV": 0.198, "weight_kept_percent": 87, "on_the_dopant_percent": 0.0, "split_between": [{"shift_eV": -0.362, "weight_percent": 8}, {"shift_eV": 0.198, "weight_percent": 87}]}, "gap_between_the_cell's_filled_and_empty_bands_at_the_k_points_run_eV": 2.563, "conduction_band_at_the_level_that_one_electron_for_each_dopant_would_reach": {"slope_over_the_undoped_band's": 0.99, "with_only_the_seven_nearest_put_down_to_the_array": 0.99, "with_the_array's_own_slowing": 0.98, "weight_kept_percent": 97, "on_the_dopant_percent": 1.2, "mostly_in_its_shell": "s", "on_the_replaced_atom_when_undoped_percent": 3.3}, "scattering_potential_for_electrons_eV_ang3": 43.0}, "r²SCAN, a meta-GGA": {"k_mesh": "5×5×5, through Γ", "spin": "It was run without spin.", "outcome": "It gives no free carriers.", "undoped_gap_eV": 1.787, "gap_change_eV": -0.256, "conduction_edge": {"shift_eV": -0.066, "weight_kept_percent": 99, "on_the_dopant_percent": 2.2}, "valence_edge": {"shift_eV": 0.19, "weight_kept_percent": 87, "on_the_dopant_percent": 0.0, "split_between": [{"shift_eV": -0.349, "weight_percent": 8}, {"shift_eV": 0.19, "weight_percent": 87}]}, "gap_between_the_cell's_filled_and_empty_bands_at_the_k_points_run_eV": 1.532, "conduction_band_at_the_level_that_one_electron_for_each_dopant_would_reach": {"slope_over_the_undoped_band's": 0.98, "with_only_the_seven_nearest_put_down_to_the_array": 0.98, "with_the_array's_own_slowing": 0.97, "weight_kept_percent": 97, "on_the_dopant_percent": 1.2, "mostly_in_its_shell": "s", "on_the_replaced_atom_when_undoped_percent": 3.2}, "scattering_potential_for_electrons_eV_ang3": 40.0}, "TASK, a meta-GGA made for band gaps": {"k_mesh": "5×5×5, through Γ", "spin": "It was run without spin.", "outcome": "It gives no free carriers.", "undoped_gap_eV": 2.658, "gap_change_eV": -0.275, "conduction_edge": {"shift_eV": -0.063, "weight_kept_percent": 99, "on_the_dopant_percent": 1.9}, "valence_edge": {"shift_eV": 0.212, "weight_kept_percent": 86, "on_the_dopant_percent": 0.0, "split_between": [{"shift_eV": -0.339, "weight_percent": 9}, {"shift_eV": 0.212, "weight_percent": 86}]}, "gap_between_the_cell's_filled_and_empty_bands_at_the_k_points_run_eV": 2.383, "conduction_band_at_the_level_that_one_electron_for_each_dopant_would_reach": {"slope_over_the_undoped_band's": 0.98, "with_only_the_seven_nearest_put_down_to_the_array": 0.98, "with_the_array's_own_slowing": 0.97, "weight_kept_percent": 97, "on_the_dopant_percent": 1.1, "mostly_in_its_shell": "s", "on_the_replaced_atom_when_undoped_percent": 3.3}, "scattering_potential_for_electrons_eV_ang3": 49.0}, "LAK, a meta-GGA made for gaps and bonding": {"k_mesh": "5×5×5, through Γ", "spin": "It was run without spin.", "outcome": "It gives no free carriers.", "undoped_gap_eV": 2.191, "gap_change_eV": -0.285, "conduction_edge": {"shift_eV": -0.084, "weight_kept_percent": 99, "on_the_dopant_percent": 2.2}, "valence_edge": {"shift_eV": 0.201, "weight_kept_percent": 87, "on_the_dopant_percent": 0.0, "split_between": [{"shift_eV": -0.331, "weight_percent": 9}, {"shift_eV": 0.201, "weight_percent": 87}]}, "gap_between_the_cell's_filled_and_empty_bands_at_the_k_points_run_eV": 1.905, "conduction_band_at_the_level_that_one_electron_for_each_dopant_would_reach": {"slope_over_the_undoped_band's": 0.99, "with_only_the_seven_nearest_put_down_to_the_array": 0.99, "with_the_array's_own_slowing": 0.97, "weight_kept_percent": 97, "on_the_dopant_percent": 1.3, "mostly_in_its_shell": "s", "on_the_replaced_atom_when_undoped_percent": 3.4}, "scattering_potential_for_electrons_eV_ang3": 39.0}, "agreement": "The methods agree on the number of free carriers. At the undoped lattice the gap narrows in HSE06, r²SCAN, TASK and LAK."}, "run_times": ["PBEsol relaxation of a doped cell in VASP, 6 runs (72 atoms): 338 to 903 s each on 8 vCPUs (AMD EPYC, Intel Xeon).", "r²SCAN relaxation of a doped cell in VASP, 3 runs (72 atoms): 800 to 2,297 s each on 32 vCPUs (Intel Xeon).", "r²SCAN relaxation of a doped cell in VASP (48 atoms): 907 s on 16 vCPUs (AMD EPYC).", "r²SCAN stress of the doped cell in VASP (48 atoms): 691 s on 32 vCPUs (AMD EPYC).", "r²SCAN stress of the undoped cell in VASP (48 atoms): 475 s on 32 vCPUs (AMD EPYC).", "r²SCAN bands of the doped cell in VASP (48 atoms): 716 s on 32 vCPUs (AMD EPYC).", "r²SCAN bands of the undoped cell in VASP (48 atoms): 468 s on 32 vCPUs (AMD EPYC).", "TASK bands of the doped cell in VASP (48 atoms): 1,420 s on 32 vCPUs (AMD EPYC).", "TASK bands of the undoped cell in VASP (48 atoms): 448 s on 32 vCPUs (AMD EPYC).", "LAK bands of the doped cell in VASP (48 atoms): 749 s on 32 vCPUs (AMD EPYC).", "LAK bands of the undoped cell in VASP (48 atoms): 436 s on 32 vCPUs (AMD EPYC).", "HSE06 bands of the doped cell in VASP (48 atoms): 2,832 s on 32 vCPUs (AMD EPYC).", "HSE06 bands of the undoped cell in VASP (48 atoms): 1,456 s on 32 vCPUs (Intel Xeon)."]}